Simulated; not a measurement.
{"formula": "La2YRh", "space_group": "Pnma", "property": "orbital make-up of the electronic states", "method": {"name": "r²SCAN, with Löwdin's projections of the states", "program": "our DFT code", "known_error": "In our tests on 61 crystals, our DFT code and VASP agreed within 0.05 eV on a centre and 1 point on a share nine times in ten, but another choice of orbitals often changes a share by 10 to 60% of itself, and typically moves a centre by 0.1 eV, or by 0.3 for an early metal's d and 0.7 for a metal's p."}, "notes": ["Our DFT code projects the states on free atoms' orbitals, made orthogonal by Löwdin's method, and our own script averages over energy, so counts and shares are approximate.", "A shell's centre is the mean energy of the middle 80% of its filled states, over all its element's atoms, and its marks are the means around their 10% and 90% points. Its count includes its share of the bonds, so a formally empty shell has one too.", "Energies are from the Fermi level, and states are counted down to −12 eV, or −17 for La 5d and Y 4d. A shell may have gaps between its marks, so its centre is a mean and needn't be a level. Weight in a distant band can pull a mark far out, and the centre too.", "Densities of states are of both spins, and are converged to about 5%, except beside narrow peaks and in dips. Those at the Fermi level are averaged over about 0.1 eV, so beside a steep edge they take in its tail.", "The rest of the states lies in shells that aren't named, such as most elements' outer s, or in no orbital, as between the atoms. Most metals' empty p shells aren't projected on, so their neighbours' counts and shares take in part of that weight.", "The d shells of La and Y are wide enough to take in part of the neighbours' states, so their weight in the filled states and at the Fermi level can be too high.", "The f shell of La is empty in the free atom, so its count is mixed in from other states, and its weight in the filled states and at the Fermi level depends much on the projection."], "caution": "The crystal's structure or ground state is in some doubt; see the notes after the results.", "structure": {"cell": {"a": 7.315, "b": 10.304, "c": 6.429}, "sites": [["La", "8d", 0.1681, 0.0694, 0.1752], ["Y", "4c", 0.0431, 0.25, 0.6607], ["Rh", "4c", 0.3754, 0.25, 0.4335]], "relaxed_in": "r²SCAN", "starting_structure": "a calculated one from the Alexandria database"}, "values": {"filled_shells": {"La 5d": {"electrons_per_atom": 2.3, "centre_eV": -1.51, "lower_mark_eV": -3.1, "upper_mark_eV": -0.2}, "La 4f": {"electrons_per_atom": 0.1, "centre_eV": -1.63, "lower_mark_eV": -2.9, "upper_mark_eV": -0.2}, "Y 4d": {"electrons_per_atom": 1.7, "centre_eV": -1.4, "lower_mark_eV": -3.0, "upper_mark_eV": -0.2}, "Rh 4d": {"electrons_per_atom": 8.3, "centre_eV": -2.66, "lower_mark_eV": -3.2, "upper_mark_eV": -2.0}}, "states_at_the_fermi_level_per_eV_per_atom": 0.89, "mean_states_per_eV_per_atom_in_ranges_from_the_fermi_level": {"−1.5 to 0 eV": 0.86, "−0.3 to 0 eV": 0.93, "0 to 0.3 eV": 1.07, "0 to 1.5 eV": 1.32}, "shares_at_the_fermi_level_percent": {"La 5d": 50, "Y 4d": 24, "Rh 4d": 7, "La 4f": 5, "the rest": 15}, "states_at_the_fermi_level_per_eV_per_atom_of_its_element": {"La 5d": 0.89, "La 4f": 0.082, "Y 4d": 0.85, "Rh 4d": 0.24}}, "ground_state": {"method": "r²SCAN", "program": "our DFT code", "energy_above_hull_meV_per_atom": 22, "magnetic_order": "ferromagnetic", "kind_of_order_is_decided_in_this_method": false}, "notes_on_the_results": {"notes": ["Within 1.5 eV of the Fermi level the density of states, per eV and atom and averaged over about 0.1 eV, is highest (1.55) at +1.10 eV. Within 1.5 eV of the Fermi level it is lowest (0.61) at −1.05 eV.", "The remaining notes are on the crystal's structure and ground state.", "The magnetic order is undecided, since a rougher run with opposed spins, which are slight within the atomic spheres, ended near or below parallel spins and wasn't followed up. DFT often gives a metal weak moments that the real one lacks, so this one's may not be real."]}, "run_times": {"this_property": ["Our DFT code, r²SCAN single point with density of states (16 atoms, 120 k-points, 630-point k-mesh for the density of states, spin-polarised): 2.2 min on 16 vCPUs (AMD EPYC)."]}}